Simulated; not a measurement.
{"formula": "Cs2GaP3O10", "space_group": "P2_1/c", "property": "effective masses", "method": {"name": "r²SCAN without spin–orbit coupling or phonons, as the bare bands' conductivity masses, averaged over each edge's carriers at 300 K", "program": "The DFT code and BoltzTraP2 26.3.1", "known_error": "We have no test on bands as narrow as its holes', whose masses depend strongly on the functional, and whose real carriers often hop as small polarons, while in our tests the electrons' masses of 12 semiconductors were 8% off HSE06's."}, "notes": ["A carrier's mass is the harmonic mean over directions.", "The distance to the next band is the least at one k-point, among the states within 0.1 eV of the edge.", "A density-of-states mass gives the effective density of states at 300 K, and can lie under the conductivity mass where a band isn't parabolic.", "Coordinates of k are in the reciprocal axes of the conventional cell.", "The remaining notes are on the crystal's structure and ground state.", "The gap in r²SCAN is typically 20 to 30% too narrow, by our tests."], "caution": "Some of these results are doubtful; see the notes after them.", "structure": {"cell": {"a": 12.373, "b": 9.015, "c": 9.577, "beta": 95.33}, "sites": [["Cs", "4e", 0.0387, 0.1028, 0.237], ["Cs", "4e", 0.3538, 0.1184, 0.994], ["Ga", "4e", 0.3469, 0.649, 0.8555], ["P", "4e", 0.1888, 0.715, 0.5686], ["P", "4e", 0.2413, 0.0359, 0.5796], ["P", "4e", 0.4515, 0.5811, 0.1789], ["O", "4e", 0.073, 0.668, 0.5558], ["O", "4e", 0.1762, 0.1645, 0.6174], ["O", "4e", 0.1888, 0.6133, 0.1279], ["O", "4e", 0.2405, 0.7195, 0.4299], ["O", "4e", 0.2602, 0.6282, 0.6785], ["O", "4e", 0.2656, 0.0227, 0.4283], ["O", "4e", 0.356, 0.0444, 0.6735], ["O", "4e", 0.4319, 0.6818, 0.3012], ["O", "4e", 0.4429, 0.6574, 0.0378], ["O", "4e", 0.4454, 0.5047, 0.7816]], "relaxed_in": "r²SCAN", "starting_structure": "a measured one from the Crystallography Open Database"}, "values": {"electron_mass_mₑ": 0.51, "electron_masses_by_direction_mₑ": {"at 19° from c": 0.48, "along b": 0.51, "at 19° from the normal to the bc plane": 0.54}, "electron_density_of_states_mass_mₑ": 0.5, "effective_density_of_conduction_states_at_300_K_per_cm3": 8.9e+18, "conduction_bottom_at": "Γ", "distance_to_the_next_conduction_band_eV": 1.1, "hole_mass_mₑ": 14, "hole_masses_by_direction_mₑ": {"at 4° from the normal to the ab plane": 8.9, "at 4° from a": 15, "along b": 26}, "hole_density_of_states_mass_mₑ": 8.2, "effective_density_of_valence_states_at_300_K_per_cm3": 5.9e+20, "valence_top_at": "zone-boundary point k = (0.5, 0, 0)", "distance_to_the_next_valence_band_eV": 0.0}, "ground_state": {"method": "r²SCAN", "program": "dft", "energy_above_hull_meV_per_atom": 0, "magnetic_order": "none"}, "notes_on_the_results": {"notes": ["A check of the slopes at some points suggests that the interpolation makes the holes about 8% too heavy."]}, "run_times": {"this_property": ["r²SCAN single point with band energies, 5 runs (64 atoms, 12 k-points): from 26 s (bands at 22 k-points) to 5.1 min (bands at 320 k-points) on 16 vCPUs (AMD EPYC), summing to 11 min.", "BoltzTraP2, band interpolation and Boltzmann transport (64 atoms, 5 bands, 211 irreducible k-points): 3 s on 4 vCPUs (Intel Xeon).", "Together these used 3.0 vCPU-hours."]}}